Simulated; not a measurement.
{"formula": "Na3OsH7", "space_group": "P4_2/mnm", "property": "orbital make-up of the electronic states", "method": {"name": "r²SCAN, with Löwdin's projections of the states", "program": "our DFT code", "known_error": "In our tests on 61 crystals, our DFT code and VASP agreed within 0.05 eV on a centre and 1 point on a share nine times in ten, but another choice of orbitals often changes a share by 10 to 60% of itself, and typically moves a centre by 0.1 eV, or by 0.3 for an early metal's d and 0.7 for a metal's p."}, "notes": ["Our DFT code projects the states on free atoms' orbitals, made orthogonal by Löwdin's method, and our own script averages over energy, so counts and shares are approximate.", "A shell's centre is the mean energy of the middle 80% of its filled states, over all its element's atoms, and its marks are the means around their 10% and 90% points. Its count includes its share of the bonds, so a formally empty shell has one too.", "Energies are from the valence-band top, and states are counted down to −12 eV. A shell may have gaps between its marks, so its centre is a mean and needn't be a level. Weight in a distant band can pull a mark far out, and the centre too.", "The shares of the highest filled and the lowest empty state are means over any states that are degenerate with them. Those within 0.3 eV can differ, since a flatter band nearby can outweigh that state.", "The rest of the states lies in shells that aren't named, such as most elements' outer s, or in no orbital, as between the atoms. At the lowest empty state it is so large that the named shells are a poor description. Most metals' empty p shells aren't projected on, so their neighbours' counts and shares take in part of that weight.", "These states are calculated without spin–orbit coupling, which would split Os 5d.", "The remaining notes are on the crystal's structure and ground state.", "The gap in r²SCAN is typically 20 to 30% too narrow, by our tests.", "With spin–orbit coupling a gap in r²SCAN is usually too narrow, so it needn't be nearer the real one than the gap without."], "values": {"filled_shells": {"Os 5d": {"electrons_per_atom": 7.3, "centre_eV": -1.84, "lower_mark_eV": -4.2, "upper_mark_eV": -0.1}, "H 1s": {"electrons_per_atom": 1.3, "centre_eV": -3.26, "lower_mark_eV": -6.0, "upper_mark_eV": -1.9}}, "shares_within_0.3_eV_of_the_valence_band_top_percent": {"Os 5d": 94, "H 1s": 2, "the rest": 4}, "shares_within_0.3_eV_of_the_conduction_band_bottom_percent": {"H 1s": 33, "Os 5d": 33, "the rest": 34}, "shares_of_the_highest_filled_state_percent": {"Os 5d": 98, "the rest": 2}, "shares_of_the_lowest_empty_state_percent": {"Os 5d": 31, "H 1s": 23, "the rest": 46}}, "structure": {"cell": {"a": 9.504, "c": 5.251}, "sites": [["Na", "4f", 0.117, 0.117, 0], ["Na", "8i", 0.2003, 0.4669, 0], ["Os", "4g", 0.2014, 0.7986, 0], ["H", "4g", 0.3256, 0.6744, 0], ["H", "8i", 0.0684, 0.675, 0], ["H", "8j", 0.2586, 0.2586, 0.2029], ["H", "8j", 0.3972, 0.3972, 0.3033]], "relaxed_in": "r²SCAN", "starting_structure": "a calculated one from the Materials Project"}, "ground_state": {"method": "r²SCAN", "program": "our DFT code", "energy_above_hull_meV_per_atom": 0, "magnetic_order": "none"}, "run_times": {"this_property": ["Our DFT code, r²SCAN single point with density of states (44 atoms, 45 k-points, 396-point k-mesh for the density of states): 31 s on 16 vCPUs (AMD EPYC)."]}}